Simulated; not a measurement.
{"formula": "Ni2SbTe2", "space_group": "P6_3/mmc", "property": "Mössbauer parameters", "of": {"nucleus": "121Sb"}, "method": {"name": "r²SCAN+rVV10", "program": "dft", "known_error": "In our tests its isomer shifts missed 16 measured ones by 0.5 mm/s on average, and its quadrupole couplings missed 83 measured ones of various elements, three of them Sb's, by 10% in the median."}, "notes": ["The parameters are for atoms at rest. Velocities are for the γ ray of 37.13 keV. The coupling is eQVzz, for the ground level's tabulated quadrupole moment Q of −543 mb (Stone, IAEA, INDC(NDS)-0833, 2021).", "The isomer shift is against InSb, from the density at the nucleus by a straight line that is fitted to the measured shifts of 16 sites. In our tests that line put InSb itself at +0.47 mm/s, and not at zero. How well it ranks similar crystals hasn't been tested.", "Spin–orbit coupling is left out, which can move the gradients at and beside Sb and Te. In our tests it moved some heavy elements' by next to nothing, and Bi's in Bi₂Se₃ by over half."], "structure": {"cell": {"a": 3.89, "c": 15.898}, "sites": [["Ni", "4e", 0, 0, 0.1675], ["Sb", "2c", "1/3", "2/3", 0.25], ["Te", "4f", "1/3", "2/3", 0.5914]], "relaxed_in": "r²SCAN+rVV10", "starting_structure": "a measured one from the Crystallography Open Database"}, "values": {"sites": {"Sb": {"isomer_shift_mm_per_s": -0.05, "quadrupole_coupling_mm_per_s": -7.7, "Vzz_1e21_V_per_m2": 17.6, "asymmetry": 0, "Vzz_axis": "along c"}}}, "ground_state": {"method": "r²SCAN+rVV10", "program": "dft", "energy_above_hull_meV_per_atom": 0, "magnetic_order": "none"}, "notes_on_the_results": {"notes": ["By Löwdin's projections, Sb's valence shell holds 1.73 s and 3.38 p electrons, of which the p orbital along the axis of Vzz holds 1.02 electrons, and the two across it 1.18 each on average. These counts move charge from anions to cations, so they compare only between sites with like neighbours, and to about 0.03 electron. In our tests an imbalance of under 0.2 electron followed the gradient poorly. In a few test crystals an s electron was worth about −19 mm/s of shift, and a p electron +1."]}, "run_times": {"this_property": ["r²SCAN+rVV10 single point with electric field gradients, 2 runs (10 atoms): 9 s (1,024 k-points) and 19 s (2,646 k-points) on 16 vCPUs (AMD EPYC).", "r²SCAN+rVV10 single point (10 atoms, 676 k-points): 32 s on 4 vCPUs (AMD EPYC).", "Together these used 9.6 vCPU-minutes."]}}